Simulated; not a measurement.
{"formula": "Rh2FeSi", "space_group": "P4/mmm", "property": "band gap", "method": {"name": "HSE06, without phonons or spin–orbit coupling", "program": "dft", "known_error": "In our tests HSE06 closed several narrow gaps, of up to 0.3 eV, and an optical one of 0.75 eV. A zero can also be false where the real crystal has a lower symmetry."}, "notes": ["The remaining notes are on the crystal's structure and ground state.", "r²SCAN puts the magnetic metals Cr, Fe and Co too low in energy beside many of their compounds, so one that has been made can seem unstable, most of all where that element is among its competing phases.", "r²SCAN can give a metal moments that are too large, or that the real one lacks, and can choose the wrong order."], "caution": "The crystal's structure or ground state is in some doubt; see the notes after the results.", "values": {"band_gap_eV": 0.0}, "structure": {"cell": {"a": 2.811, "c": 6.559}, "sites": [["Rh", "2g", 0, 0, 0.2793], ["Fe", "1c", 0.5, 0.5, 0], ["Si", "1d", 0.5, 0.5, 0.5]], "relaxed_in": "r²SCAN", "starting_structure": "a calculated one from the Alexandria database"}, "ground_state": {"method": "r²SCAN", "program": "dft", "energy_above_hull_meV_per_atom": 70, "band_gap_eV": 0.0, "magnetic_order": "ferromagnetic"}, "notes_on_the_results": {"notes": ["Neither spin has a gap at the Fermi level in HSE06.", "The remaining notes are on the crystal's structure and ground state.", "Another structure of this formula, one built by analogy with a form of Rh₂FeSn, in space group I4/mmm, lies 19 meV per atom below the crystal."]}, "run_times": {"this_property": ["HSE06 single point with band energies (4 atoms, 288 k-points, bands at 5 k-points, spin-polarised): 25 s on 16 vCPUs (Intel Xeon).", "HSE06 single point (4 atoms, 288 k-points, spin-polarised): 8 s on 16 vCPUs (AMD EPYC).", "Together these used 8.8 vCPU-minutes."]}}